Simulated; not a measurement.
{"formula": "ZnRhF7", "space_group": "Imma", "property": "lattice thermal conductivity", "of": {"temperature_K": 300}, "method": {"name": "the phonons' Boltzmann equation with three-phonon, four-phonon and isotope scattering but none by spins, and wave-like tunnelling between branches, on forces from r²SCAN", "program": "The DFT code, phono3py 4.13 and FourPhonon 1.3, with our own scripts for the force constants", "known_error": "In our tests near 300 K, some in PBEsol, crystals that were too anharmonic for this method or had imaginary modes came out at 0.3 to 4 times the measured value."}, "notes": ["The crystal is taken as perfectly ordered, and any mixing of its elements on one kind of site, as in a solid solution, would usually lower the conductivity, and greatly if their masses differ widely.", "The forces are those of the antiferromagnetic state that was calculated, at 0 K. Heat that the spins carry is left out, and so is their scattering of phonons. That scattering would lower the lattice's part, above all where the spins are disordered. In our test at 300 K, MnF₂, MnO and MnTe, and NiO and Fe₂O₃ with a U, came out at 0.7 to 1.4 times their measured conductivities, but Cr₂O₃ at 3.4 times.", "An element's sites are numbered in the order in which the structure lists them.", "Wavevectors q are in the reciprocal axes of the conventional cell.", "The remaining notes are on the crystal's structure and ground state.", "r²SCAN can choose the wrong magnetic order, or give one to a crystal that really has none."], "caution": "Some of these results are doubtful; see the notes after them.", "values": {"conductivity_W_per_m_K": null}, "structure": {"cell": {"a": 7.184, "b": 11.175, "c": 6.525}, "sites": [["Zn", "4c", 0.25, 0.25, 0.25], ["Rh", "4a", 0, 0, 0], ["F", "4e", 0, 0.25, 0.3416], ["F", "8h", 0, -0.0271, 0.2739], ["F", "16j", 0.1882, 0.1185, 1.0336]], "relaxed_in": "r²SCAN", "starting_structure": "a calculated one from the Open Quantum Materials Database"}, "ground_state": {"method": "r²SCAN", "program": "dft", "energy_above_hull_meV_per_atom": 0, "magnetic_order": "antiferromagnetic", "kind_of_order_is_decided_in_this_method": false}, "notes_on_the_results": {"notes": ["Those differ slightly, which adds to the error of any difference between the runs, and can by itself fail a check.", "The conductivity isn't settled, since at 300 K the calculated widths of its phonons are on average 8.1% of their frequencies, and we trust this perturbation theory only up to 8%. Without four-phonon scattering, whose calculated rates are unsure once they are so high, the mean width would be 3.4%. The fitted force constants give no imaginary phonon.", "The solution itself came to 0.94 W/(m K), as a mean over directions. That and the figures below may be far off, and count as no values. In our tests, crystals that were too anharmonic mostly came out at 0.4 to 0.9 times their measured conductivities, but CuI at 4 times. The force constants were fitted to the forces in 38 randomly displaced supercells, with Born charges found by perturbation theory with PBEsol+U, on the crystal as relaxed in that, with a U of 3.5 eV on Rh.", "By direction, the solution came to 1.28 W/(m K) along a, 1.07 along b and 0.48 along c.", "The heat capacity is 2.33 MJ/(m³ K). In displacements as large as classical thermal motion's, the cubic forces are 18% of the harmonic ones. The strongest bonds set that figure, which says little of a loosely held atom. Over all the modes, most of which carry little heat, the phonons' widths are on average 8.1% of their frequencies, and would be 3.4% without four-phonon scattering. Four-phonon collisions make 34% of the scattering of those that carry the heat.", "Half of the heat is carried by phonons below 40 cm⁻¹, and nine tenths below 489, in a spectrum that reaches 743 and whose widest gap runs from 374 to 461. Half is carried by free paths of over 2.4 nm, in modes that hold 1.8% of the heat capacity. Half is carried by phonons that are faster than 1.8 km/s, and half by those that live longer than 2.0 ps. These medians follow whichever modes still carry the heat, so more scattering can raise them. Those figures are of the mean over directions. In the worst one, half of the heat is carried by modes that hold 0.43% of the heat capacity, and the carriers' velocities have a median component that way of 1.0 km/s, and their lifetimes a median of 2.4 ps. In the best, those are 1.3%, 1.7 km/s and 1.1 ps.", "By frequency, in steps of 100 cm⁻¹ from zero, the shares of the heat are 62, 13, 7, 6, 3 and 6%, with 3% above 600. By branch, counted from the lowest at each wavevector, the first 6 carry 15, 21, 19, 2, 0 and 1%, and the other 48 together 41%.", "These are the 8 modes with the largest shares of the heat on this mesh of 490 wavevectors, each with its number of equivalent wavevectors, its frequency, speed and lifetime, and their joint share: branch 3 at q = (1/7, 0, 0), ×2, 31 cm⁻¹, 4.1 km/s, 14 ps, 4.9%; branch 2 at q = (1/7, 1/5, 0), ×4, 21 cm⁻¹, 2.3 km/s, 20 ps, 3.4%; branch 3 at q = (0, 1/5, 0), ×2, 24 cm⁻¹, 3.9 km/s, 11 ps, 2.8%; branch 2 at q = (0, 1/5, 0), ×2, 15 cm⁻¹, 2.5 km/s, 26 ps, 2.8%; branch 3 at q = (1/7, 0, 1/7), ×4, 35 cm⁻¹, 3.7 km/s, 4.6 ps, 2.2%; branch 2 at q = (1/7, 0, 0), ×2, 16 cm⁻¹, 2.3 km/s, 19 ps, 2.0%; branch 2 at q = (1/7, 1/5, 1/7), ×8, 26 cm⁻¹, 2.1 km/s, 7.1 ps, 1.9%; branch 1 at q = (1/7, 0, 1/7), ×4, 14 cm⁻¹, 1.7 km/s, 18 ps, 1.7%. The modes nearest Γ also stand for the longer waves that the mesh misses, so their shares, and those of the lowest frequencies, depend on the mesh. The four-phonon rates are sampled at random, so the lifetime and share of a mode that is scattered mostly that way can be far off.", "It would be 52% higher without four-phonon scattering, the same with one isotope of each element, and 1% lower by relaxation times, which treat every collision as resisting the flow. Tunnelling between modes gives 36% of it, or 0.34 W/(m K), which is left out of the shares of the heat above. Our own correction for the longest sound waves, which phono3py's mesh samples poorly, gives 8% of the conductivity. In grains of 100 nm, whose walls scatter every phonon, it is 0.87 W/(m K), or 93% as much. That includes 0.34 W/(m K) of tunnelling, which was calculated again with the walls' scattering added to the modes' widths. Of the heat in those grains, tunnelling aside, half is carried below 53 cm⁻¹ and nine tenths below 502, and the lowest three branches carry 50%. With tunnelling, the conductivity within such a grain is 1.17 W/(m K) along a, 0.99 along b and 0.45 along c. Tunnelling isn't calculated again for the mean values without four-phonon scattering and with one isotope of each element, but is held at 0.34 W/(m K).", "By the fitted force constants, the lowest optical mode at Γ is 55 cm⁻¹, with 46% of its kinetic energy on F (24% on F3 and 16% on F2), 44% on Rh and 10% on Zn; and the lowest mode of the waves that double the cell, at q = (0, 1/2, 1/2), is 24 cm⁻¹, with 49% of its kinetic energy on F (24% on F3 and 15% on F2), 31% on Zn and 20% on Rh. Under 40 cm⁻¹ the fit can be off by tens of cm⁻¹, and can hide a weak instability. A mode can be low because its atoms are heavy, so these shares needn't show which atom is held most loosely.", "At 300 K its phonons are strongly damped. Heat then also shifts their frequencies, which is left out, and can change the value by a third or more.", "A separate calculation of its harmonic spectrum, by frozen waves, found no imaginary mode at its own wavevectors.", "The remaining notes are on the crystal's structure and ground state.", "The crystal's relaxation moved far from the starting structure.", "The magnetic order is undecided, since the lowest states are too close to rank with confidence.", "The gap depends on the order: in r²SCAN and on the same k-points, another state, with a net moment of 2.0 μB per formula unit, has a gap that is 0.14 eV narrower.", "Without a U, the gap in r²SCAN of a compound with moments on an open d shell can be several times too narrow.", "The ground state leaves out spin–orbit coupling, which is strong on Rh, and can change or remove the moments, and with them the order and any gap."]}, "run_times": {"this_property": ["Drawing of randomly displaced supercells: 3 s on 4 vCPUs (Intel Xeon).", "r²SCAN single point, 42 runs (spin-polarised): from 40 s (108 atoms, 6 k-points) to 7.1 min (180 atoms, 4 k-points) on 16 vCPUs, summing to 1.8 h.", "r²SCAN single point (180 atoms, 2×2×2 k-mesh, spin-polarised): 11 min on 32 vCPUs (AMD EPYC).", "r²SCAN single point (180 atoms, 3 k-points, spin-polarised): 11 min on 16 vCPUs (AMD EPYC).", "PBEsol+U single point, 2 runs (36 atoms, 18 k-points, spin-polarised): 21 s each on 4 vCPUs (Intel Xeon).", "PBEsol+U single point, 2 runs (36 atoms, spin-polarised): 19 s (64 k-points) and 22 s (72 k-points) on 16 vCPUs (Intel Xeon).", "PBEsol+U search for the lowest filling of the orbitals (36 atoms, 8 k-points, spin-polarised, light settings): 1.9 min on 4 vCPUs (Intel Xeon).", "PBEsol+U relaxation, 2 runs (36 atoms, 36 k-points, spin-polarised): 18 s (2 steps) and 53 s (10 steps) on 16 vCPUs.", "PBEsol+U single point with band energies, 2 runs (36 atoms, 72 k-points, spin-polarised): 27 s (bands at 18 k-points) and 35 s (bands at 48 k-points) on 16 vCPUs (Intel Xeon).", "PBEsol+U DFPT permittivity and Born charges with their ground state (36 atoms, 72 k-points, further k-points of its own for the field's response, spin-polarised): 2.8 min on 16 vCPUs (Intel Xeon).", "phono3py and FourPhonon, phonon Boltzmann transport with three-phonon scattering and randomly sampled four-phonon processes, after a fit of force constants to given forces (18 atoms, 490 three-phonon q-points): 4.8 min on 16 vCPUs (Intel Xeon).", "Together these used 42 vCPU-hours."]}}